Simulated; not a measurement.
{"formula": "RbInTe2", "space_group": "I4/mcm", "property": "spin–orbit splittings at the band edges", "method": {"name": "r²SCAN with spin–orbit coupling", "program": "dft", "known_error": "In our tests on 11 semiconductors with no atom heavier than tellurium, r²SCAN's split-off energies were typically 5% under the measured ones (in Carrier and Wei, arXiv:cond-mat/0403409), while its gaps are usually too narrow, and its spin splittings have had only one test against measurement (Sakano et al., arXiv:1205.3005)."}, "notes": ["The bands, and so the gap, were made self-consistent with spin–orbit coupling, with no atom moved.", "The crystal has an inversion, which with time reversal keeps every level twofold, so no band's spins are split.", "Coordinates of k are in the reciprocal axes of the conventional cell.", "The remaining notes are on the crystal's structure and ground state.", "The gap in r²SCAN+rVV10 is typically 20 to 30% too narrow, by our tests.", "With spin–orbit coupling a gap in r²SCAN+rVV10 is usually too narrow, so it needn't be nearer the real one than the gap without."], "structure": {"cell": {"a": 8.817, "c": 7.39}, "sites": [["Rb", "4a", 0, 0, 0.25], ["In", "4b", 0, 0.5, 0.25], ["Te", "8h", 0.1717, 0.6717, 0]], "relaxed_in": "r²SCAN+rVV10", "starting_structure": "a calculated one from the Materials Project"}, "values": {"r²SCAN_gap_without_the_coupling_eV": 1.43, "r²SCAN_gap_with_the_coupling_eV": 1.21, "valence_top_at": "Γ", "conduction_bottom_at": "zone-boundary point k = (1, 0, 0)", "valence_spin_splitting_meV": 0, "valence_spin_splitting_coefficient_α_eV_Å": 0, "conduction_spin_splitting_meV": 0, "conduction_spin_splitting_coefficient_α_eV_Å": 0}, "ground_state": {"method": "r²SCAN+rVV10", "program": "dft", "energy_above_hull_meV_per_atom": 0, "magnetic_order": "none"}, "notes_on_the_results": {"notes": ["Without the coupling, neither edge is a threefold level that lies clear of the other bands, so no split-off energy is given."]}, "run_times": {"this_property": ["r²SCAN single point, 2 runs (8 atoms): 7 s (32 k-points) and 7 s (5×5×5 k-mesh) on 4 vCPUs (Intel Xeon 6975P-C).", "r²SCAN single point with band energies, 2 runs (8 atoms, 32 k-points): 8 s (bands at 38 k-points) and 8 s (bands at 12 k-points) on 4 vCPUs.", "r²SCAN+SOC single point with band energies (8 atoms, 32 k-points, with a search for the band edges over many further k-points): 10 s on 16 vCPUs (AMD EPYC).", "Together these used 4.7 vCPU-minutes."]}}